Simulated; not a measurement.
{"step": "CO* → C* + O*", "face": "HfSi(210)", "about": "Part of a network of reactions for the thermal atomic layer deposition of HfSi on itself. The slab was cut from the crystal at rev-vdW-DF2's lattice (a = 6.878, b = 3.778, c = 5.234 Å), and is 6.0 Å thick, with its lowest 42% of atoms held and Si outermost. In rev-vdW-DF2 it had the lowest surface energy of 39 endings of 9 low-index faces that aren't polar, each in its smallest cell, at chemical potentials midway between those of the film's equilibria with its two neighbouring solids. In rev-vdW-DF2's tests of this slab with Cl, CO and an adatom, a finer k-mesh than the energies' moved an energy of adsorption by up to 0.004 eV (0.2%), a wider cell (where the site was the same) by 0.009 eV (0.5%), and more held layers by 0.07 eV (4.1%), where the percentages are of those energies' mean size.", "method": "Plane-wave PAW DFT in our DFT code. rev-vdW-DF2 made the structures and vibrations, from starts that learned potentials proposed, and r²SCAN+rVV10, optB88-vdW and RPBE are single points on those structures. optB88-vdW is close kin to rev-vdW-DF2, so their agreement shows little, and RPBE has no dispersion, so it binds large fragments too weakly. A star marks what is adsorbed. Each fragment is alone in its cell on a clean face, where a film that grows is crowded and rough. Energies are electronic, with no zero-point energy unless they say so. The slab is Hf24Si24, with its lowest 20 atoms held, in a cell of 1.07 nm² by 20 Å, with a dipole correction. Its k-mesh is 2×2 shifted for structures and 3×3 for energies, which are extrapolated from a Gaussian smearing of 0.2 eV. Each energy had a search for lower electronic states. rev-vdW-DF2's also tested for a magnet, and the other methods have spin only where it found one. Wavenumbers are with the slab held still, so by the reduced mass the stretch of a bond to one of its atoms is too low, by up to about half where that atom is much the lighter. Reactants and products are each at their lowest found, and apart, from runs that aren't among those timed here. Free molecules and solids were relaxed in rev-vdW-DF2 too, in cells and meshes of their own, and each method has one cutoff for them and the slab. Atoms count as bonded within 1.22 times the sum of their covalent radii plus 0.1 Å, and hollows of different stacking aren't told apart.", "search": "The learned potential PET-MAD began 18 scans and 40 guesses with the bonds half made, and refined the lowest, which it also tried at 24 other places. Another learned potential climbed from 32 copies of the lowest tops. DFT tried 4 of the lowest paths, and a lower one may exist. Moves between sites and conformers are taken to be faster than the step. One calculator jumped between all these structures, which is the likely cause of any warning on its trajectory's energy.", "known_errors": ["Against 15 barriers of small molecules on Ru, Rh, Ir and NiAl, derived from measurements (three are those of functionals that match molecular beams, one of them RPBE), the mean absolute error was 0.41 eV (46% of the mean size) in rev-vdW-DF2, 0.50 (55%) in r²SCAN+rVV10, 0.35 (39%) in optB88-vdW and 0.16 (18%) in RPBE. On average rev-vdW-DF2 put the 7 from the gas 0.56 eV (77%) too low, the 5 splittings on the surface 0.29 eV (31%) too low and the 3 recombinations 0.28 eV (22%) too high. In rev-vdW-DF2, 29 differences between them of over 0.2 eV (0.87 on average) were 58% off, and 86% had the right sign. So rev-vdW-DF2 missed our pass mark (0.2 eV and 25%, with differences under 50% off and 85% right in sign). RPBE met it. Trends between faces are barely tested. No measured case had a halogen, a precursor or a large ligand, or was on Mo or a silicide.", "A random 162 steps were searched again on PET-MAD alone, about three times as hard and from another seed. In rev-vdW-DF2 its top was over 0.1 eV lower (about 14% of a typical barrier) in 24, and that much higher in 11. Only 10 of the lower ones were converged saddles that lead to the products, and those were at most 0.5 eV lower.", "As a test of the program alone, VASP made r²SCAN+rVV10 single points on the same structures for 1099 steps of smaller fragments without spin. Its barriers differed from our DFT code's by a mean 0.004 eV (0.6% of their mean size), and by at most 0.03."], "outcome": "The top is a saddle that was converged on DFT's forces, with a negative curvature along its mode. DFT relaxations from its two sides gave the structures before and after it. Those could stop at 0.05 eV/Å, so either may be a shelf and no true minimum.", "top_above_the_reactants_eV": {"rev-vdW-DF2": 1.44, "r²SCAN+rVV10": 1.66, "optB88-vdW": 1.4, "RPBE": 1.83, "range": "0.43 eV, 27% of their mean size (0.26 eV without RPBE)"}, "top_above_the_free_molecule_eV": {"rev-vdW-DF2": 0.01, "r²SCAN+rVV10": 0.15, "optB88-vdW": 0.01, "RPBE": 1.0, "range": "0.99 eV, 338% of their mean size (0.14 eV without RPBE)", "signs": "too near zero to tell"}, "reaction_energy_eV": {"rev-vdW-DF2": -1.02, "r²SCAN+rVV10": -1.01, "optB88-vdW": -1.12, "RPBE": -0.64, "range": "0.48 eV, 51% of their mean size (0.11 eV without RPBE)", "signs": "agree"}, "rates": {"about": "By transition-state theory, at kT/h over the highest in free energy of the top and the two sides, with no tunnelling, diffusion or count of equivalent paths. Where two fragments meet, a constant is per site, and is to be multiplied by both coverages. The adsorbate's atoms vibrate harmonically on a rigid slab, with imaginary modes and those under 50 cm⁻¹ raised to that, which understates the entropy of what is loosely bound.", "°C": [200, 300, 400], "forward": {"rev-vdW-DF2_zero_point_change_to_the_top_eV": -0.05, "rev-vdW-DF2_prefactor_over_the_top_at_300_°C_per_s": "3.1e+12", "log10_rate_constant_per_s": {"rev-vdW-DF2": [-2.4, 0.3, 2.1], "r²SCAN+rVV10": [-4.7, -1.7, 0.5], "optB88-vdW": [-2.0, 0.6, 2.4], "RPBE": [-6.5, -3.1, -0.8], "range": [4.5, 3.7, 3.2], "range_without_RPBE": [2.7, 2.3, 1.9]}}, "backward": {"rev-vdW-DF2_zero_point_change_to_the_top_eV": -0.03, "rev-vdW-DF2_prefactor_over_the_top_at_300_°C_per_s": "9.1e+12", "log10_rate_constant_per_s": {"rev-vdW-DF2": [-13.0, -8.4, -5.2], "r²SCAN+rVV10": [-15.2, -10.2, -6.8], "optB88-vdW": [-13.6, -9.0, -5.7], "RPBE": [-13.0, -8.5, -5.2], "range": [2.2, 1.8, 1.6], "range_without_RPBE": [2.2, 1.8, 1.6]}}, "from_the_gas": {"about": "Of an ideal gas that is trapped at every collision, and then either leaves or takes this step, on 15 sites a nm².", "collisions_per_site_and_s_at_10_Pa": [15000.0, 14000.0, 13000.0], "log10_chance_per_collision": {"rev-vdW-DF2": [-4.1, -4.0, -3.9], "r²SCAN+rVV10": [-5.5, -5.2, -4.9], "optB88-vdW": [-4.1, -4.0, -3.9], "RPBE": [-14.6, -12.7, -11.3], "range": [10.5, 8.7, 7.4], "range_without_RPBE": [1.4, 1.2, 1.0]}}}, "in_rev-vdW-DF2": {"apart": {"CO*": "C to 2 Hf; O to 1 Hf", "C*": "C to 4 Hf and 1 Si", "O*": "O to 2 Hf and 1 Si"}, "along_the_path": {"before": {"eV_against_the_top_on_the_structures_mesh": -1.43, "parting_C1–O2_Å": 1.23, "bonded": "C to 2 Hf; O to 1 Hf"}, "top": {"eV_against_the_top_on_the_structures_mesh": 0.0, "parting_C1–O2_Å": 1.73, "bonded": "C to 3 Hf and 2 Si; O to 2 Hf"}, "after": {"eV_against_the_top_on_the_structures_mesh": -1.75, "parting_C1–O2_Å": 3.11, "bonded": "C to 5 Hf and 2 Si; O to 2 Hf and 1 Si"}}, "at_the_top": {"bonds_to_the_slab_Å": {"C1–Si(s)": [1.81, 2.04], "C1–Hf(s)": [2.16, 2.43, 2.52], "O2–Hf(s)": [2.07, 2.1]}, "own_bonds_Å": {"C1–O2": 1.73}, "bader_charge_e": -2.66, "bader_charges_e": {"C1": -1.67, "O2": -0.99}, "work_function_eV": {"clean": 4.4, "with_it": 4.56}, "d_band_centre_of_the_bonded_atoms_when_clean_eV": 1.43, "largest_move_of_a_slab_atom_Å": 1.02, "wavenumbers_cm-1": "422i 214 382 396 466 819", "structure_Å": "C1 0.00 0.00 -0.18; O2 -0.78 -1.28 0.68; Hf(s) -0.16 0.69 -2.59; Si(s) 1.96 0.32 -0.64; Hf(s) 0.48 -2.00 -0.84; Hf(s) -2.38 -0.45 -0.35; Si(s) -0.46 1.57 0.59"}}, "notes": ["No barrier was sought between the gas and its adsorbed state."], "notes_on_the_results": {"doubts": ["C* moves an atom of the slab by 0.99 Å, so it doesn't simply lie on the face as that was cut.", "The top moves an atom of the slab by 1.02 Å, so it doesn't simply lie on the face as that was cut."]}, "run_times": ["a search for a fragment's poses with the learned potential PET-MAD (50 atoms): 98 s on 16 vCPUs (Intel Xeon).", "a search for a step's saddles with the learned potential PET-MAD (50 atoms): 200 s on 16 vCPUs (AMD EPYC).", "rev-vdW-DF2 search for a saddle and its ends in our DFT code, with the learned potential PET-MAD choosing the steps, 2 runs (50 atoms): 695 to 1,113 s each on 16 vCPUs (Intel Xeon).", "rev-vdW-DF2 relaxation of a slab in our DFT code (48 atoms): 69 s on 16 vCPUs (Intel Xeon).", "rev-vdW-DF2 single point on a slab in our DFT code, with a search for lower electronic states, 3 runs (48 to 50 atoms): 19 to 487 s each on 16 vCPUs (AMD EPYC, Intel Xeon).", "r²SCAN+rVV10 single point on a slab in our DFT code, with a search for lower electronic states, 2 runs (48 to 50 atoms): 148 to 219 s each on 16 vCPUs (Intel Xeon).", "optB88-vdW single point on a slab in our DFT code, with a search for lower electronic states, 2 runs (48 to 50 atoms): 36 to 70 s each on 16 vCPUs (Intel Xeon).", "RPBE single point on a slab in our DFT code, with a search for lower electronic states, 2 runs (48 to 50 atoms): 22 to 28 s each on 16 vCPUs (AMD EPYC).", "searches for saddles and their ends with a learned potential, and not DFT (50 atoms): 20 s on one shared H100.", "rev-vdW-DF2 force constants of an adsorbate by finite differences in our DFT code (50 atoms): 441 s on 16 vCPUs (Intel Xeon)."]}